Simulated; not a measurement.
{"material": "amorphous Si₇₂Mg₂₈ oxynitride with 40% N", "nominal_atomic_percent": {"Mg": 11.51, "N": 23.56, "O": 35.34, "Si": 29.59}, "how_its_cells_were_made": "The learned potential PET-MAD-S 1.6 cooled 6 melts of about 102 atoms (starting temperature 3700 to 4200 K) at 82 to 92 K/ps, with its pressure corrected to DFT's, to 45% of their starting temperature, and then to 300 K in a few ps. VASP, in r²SCAN+rVV10 without spin, then relaxed each glass's atoms and volume at 0 K. Springs kept the hot anions from pairing. So fast a quench leaves more disorder than a real glass has, and the composition may really crystallise or unmix.", "cell": "Number 4 of 6. One cell's values scatter about the glass's.", "atoms_in_the_cell": {"Mg": 12, "N": 24, "O": 36, "Si": 30}, "structure": {"method": "A learned potential's quench, last relaxed in r²SCAN+rVV10 by our DFT code.", "cubic_cell_side_angstrom": 10.626, "positions_angstrom": {"Mg": [[9.92, 3.21, 9.58], [4.12, 6.59, 9.15], [1.39, 1.45, 8.55], [3.72, 5.55, 6.08], [7.21, 2.88, 10.03], [3.35, 1.47, 2.68], [10.34, 6.63, 1.61], [1.87, 7.84, 7.04], [5.04, 5.85, 1.35], [4.48, 7.64, 4.09], [0.85, 9.66, 3.07], [6.86, 9.55, 8.86]], "N": [[4.47, 9.22, 5.31], [8.75, 10.19, 8.43], [6.65, 1.36, 0.52], [8.62, 2.57, 8.05], [3.13, 2.9, 7.6], [2.32, 10.38, 9.25], [3.05, 5.92, 1.21], [10.54, 8.86, 10.17], [9.05, 0.08, 1.04], [7.95, 1.31, 3.35], [5.09, 9.77, 10.24], [1.45, 7.69, 2.77], [8.17, 8.18, 9.91], [6.53, 8.51, 7.08], [4.9, 5.32, 3.47], [3.75, 8.26, 8.01], [10.28, 10.61, 4.48], [6.72, 9.64, 1.99], [10.39, 7.7, 7.67], [7.57, 4.47, 3.19], [0.55, 4.75, 1.27], [9.19, 8.25, 2.08], [4.28, 8.15, 2.14], [8.82, 3.37, 0.8]], "O": [[9.88, 3.43, 3.33], [4.35, 0.31, 1.54], [5.82, 3.51, 8.65], [1.52, 2.02, 5.47], [6.87, 7.01, 2.75], [0.03, 1.41, 9.9], [3.91, 1.16, 5.62], [0.38, 6.76, 5.28], [3.43, 4.45, 9.45], [8.65, 2.98, 5.37], [8.23, 5.96, 0.76], [9.7, 4.99, 6.88], [4.86, 10.46, 7.84], [3.55, 3.78, 5.13], [4.97, 2.39, 3.39], [1.89, 10.07, 6.03], [0.91, 3.58, 8.72], [7.14, 4.48, 6.6], [7.76, 9.09, 4.4], [10.61, 0.94, 7.09], [2.87, 7.03, 5.13], [5.75, 6.84, 10.38], [2.44, 8.27, 0.21], [2.59, 10.59, 3.66], [6.23, 6.8, 5.04], [5.01, 5.71, 7.55], [2.24, 5.68, 7.46], [8.55, 7.03, 5.77], [8.15, 0.57, 6.07], [4.25, 1.91, 9.96], [2.98, 3.48, 2.41], [1.13, 10.38, 1.15], [6.26, 4.32, 0.73], [0.44, 2.03, 1.73], [7.45, 5.61, 8.88], [1.73, 5.2, 3.61]], "Si": [[7.25, 7.94, 5.74], [1.57, 6.7, 4.17], [7.68, 8.44, 2.76], [4.94, 9.03, 6.9], [2.78, 7.52, 1.64], [9.92, 6.59, 6.5], [10.54, 0.85, 0.76], [6.34, 4.94, 7.89], [4.25, 3.12, 8.9], [8.96, 0.92, 7.5], [7.36, 6.69, 10.15], [5.09, 9.39, 1.4], [1.47, 9.49, 10.39], [2.21, 4.32, 8.27], [0.69, 0.58, 5.65], [3.03, 2.44, 5.94], [4.25, 3.77, 3.55], [9.54, 8.71, 8.73], [8.39, 3.0, 3.79], [5.14, 0.83, 0.17], [3.29, 10.35, 5.1], [7.7, 4.5, 1.41], [8.6, 0.19, 4.58], [10.26, 3.45, 1.77], [3.83, 9.7, 8.95], [8.61, 3.74, 6.78], [2.07, 4.84, 2.01], [7.55, 0.6, 1.74], [6.5, 5.72, 3.75], [9.15, 9.02, 0.57]]}}, "density": {"method": "The volume that VASP's r²SCAN+rVV10 gave after the learned potential's quench.", "known_error": "It was 4% from the measured density (root mean square) in 45 oxide glasses and dense films.", "g_per_cm3": 2.83}, "thermal_conductivity": {"method": "Calculated by the harmonic theory of Allen and Feldman, in r²SCAN+rVV10 without spin, by our plane-wave PAW DFT code. That relaxed the cell's atoms again at its volume, to 0.003 eV/Å, and found its force constants by perturbation theory, at 500 eV and Γ. They were interpolated to 4×4×4 wavevectors, with the long-ranged forces of the Born charges. A mode's diffusivity sums its couplings to the others by the heat flux, and we gave that sum's delta function a Gaussian's standard deviation of 1.5 meV, which is four spacings of the lower half of the modes. The modes have Bose–Einstein statistics, and the structure is frozen at every temperature. Anharmonicity, the long free paths of sound waves, any electrons' heat and a film's interfaces are left out.", "known_error": "It usually reads low, and it failed its check on films. For about 55 bulk oxide glasses at room temperature, it gave a median 0.8 of the measured value, and 0.65 to 1.1 for eight in ten. About a quarter of those were measured as diffusivities, which we multiplied by our own heat capacities. For 19 oxide and nitride films the median was 0.8 too, but that range was 0.5 to 1.6, and it predicted the changes between one laboratory's films no better than assuming none. In–Zn and In–Ga–Zn oxides read 0.45 to 0.75, and no oxide of Hf or Zr could be checked. Other temperatures are nearly unchecked, and the cold values can be much lower still, as Si₃N₄'s was at 100 K.", "at_300_k_w_per_m_k": 1.12, "along_x_y_and_z_at_300_k_w_per_m_k": [1.12, 1.16, 1.08], "by_temperature_w_per_m_k": {"100 K": 0.485, "150 K": 0.728, "200 K": 0.903, "250 K": 1.03, "300 K": 1.12, "400 K": 1.25, "500 K": 1.32, "600 K": 1.37}}, "dielectric_response": {"method": "Perturbation theory in r²SCAN+rVV10 by our DFT code, on a shifted 2×2×2 mesh, with the ions' part from the harmonic modes at Γ. One soft mode can dominate that part in a cell.", "known_error": "These weren't themselves checked against measurements. In 356 oxide cells both constants were a median 2% above those of a method in VASP, whose static constant erred by about 25% against measured oxides. That one was 1.6 to 1.8 times too high for five of nine films with much La or Zr, and only 0.4 to 0.6 of the four highest measured constants, those of Nb₂O₅, SrTa₂O₆, LaLuO₃ and a bismuth borate.", "electronic_dielectric_constant": 3.1, "static_dielectric_constant": 8.01, "mean_born_charges_e": {"Mg": 2.09, "N": -2.19, "O": -1.84, "Si": 3.13}}, "run_times": ["r²SCAN+rVV10 relaxation, perturbation theory with a field and Allen–Feldman sums in our DFT code (102 atoms): 439 s on 16 vCPUs (AMD EPYC)."]}